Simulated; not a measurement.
{"formula": "Sr2BN2Br", "space_group": "R-3m", "property": "orbital make-up of the electronic states", "method": {"name": "r²SCAN, with Löwdin's projections of the states", "program": "our DFT code", "known_error": "In our tests on 61 crystals, our DFT code and VASP agreed within 0.05 eV on a centre and 1 point on a share nine times in ten, but another choice of orbitals often changes a share by 10 to 60% of itself, and typically moves a centre by 0.1 eV, or by 0.3 for an early metal's d and 0.7 for a metal's p."}, "notes": ["Our DFT code projects the states on free atoms' orbitals, made orthogonal by Löwdin's method, and our own script averages over energy, so counts and shares are approximate.", "A shell's centre is the mean energy of the middle 80% of its filled states, over all its element's atoms, and its marks are the means around their 10% and 90% points. Its count includes its share of the bonds, so a formally empty shell has one too.", "What a shell has below the lowest energy that is counted, as in the 2s bands of N, O and F, is left out, so its count can be short.", "Energies are from the valence-band top, and states are counted down to −12 eV. A shell may have gaps between its marks, so its centre is a mean and needn't be a level. Weight in a distant band can pull a mark far out, and the centre too.", "The shares of the highest filled and the lowest empty state are means over any states that are degenerate with them. Those within 0.3 eV can differ, since a flatter band nearby can outweigh that state.", "The empty d shell of Sr is projected on for the shares, and not for the counts.", "The d shell of Sr is wide enough to take in part of the neighbours' states, so its weight in the filled states can be too high.", "These states are calculated without spin–orbit coupling, which would split Br 4p.", "The remaining notes are on the crystal's structure and ground state.", "The gap in r²SCAN is typically 20 to 30% too narrow, by our tests."], "caution": "Some of these results are doubtful; see the notes after them.", "values": {"filled_shells": {"B 2p": {"electrons_per_atom": 1.5, "centre_eV": -2.49, "lower_mark_eV": -3.0, "upper_mark_eV": -2.2}, "N 2p": {"electrons_per_atom": 4.5, "centre_eV": -1.75, "lower_mark_eV": -3.5, "upper_mark_eV": -0.1}, "Br 4p": {"electrons_per_atom": 5.7, "centre_eV": -3.32, "lower_mark_eV": -4.0, "upper_mark_eV": -2.6}}, "shares_within_0.3_eV_of_the_valence_band_top_percent": {"N 2p": 87, "Sr 4d": 9, "Br 4p": 1, "the rest": 3}, "shares_within_0.3_eV_of_the_conduction_band_bottom_percent": {"Sr 4d": 8, "N 2p": 3, "Br 4p": 1, "the rest": 88}, "shares_of_the_highest_filled_state_percent": {"N 2p": 88, "Sr 4d": 8, "Br 4p": 1, "the rest": 3}, "shares_of_the_lowest_empty_state_percent": {"Sr 4d": 6, "N 2p": 2, "the rest": 92}}, "structure": {"cell": {"a": 4.121, "c": 26.585}, "sites": [["Sr", "6c", 0, 0, 0.252], ["B", "3a", 0, 0, 0], ["N", "6c", 0, 0, 0.0505], ["Br", "3b", 0, 0, 0.5]], "relaxed_in": "r²SCAN", "starting_structure": "a calculated one from the Materials Project"}, "ground_state": {"method": "r²SCAN", "program": "our DFT code", "energy_above_hull_meV_per_atom": 0, "magnetic_order": "none"}, "notes_on_the_results": {"notes": ["The rest of the states lies in shells that aren't named, such as most elements' outer s, or in no orbital, as between the atoms. At the conduction-band bottom it is so large that the named shells are a poor description. Most metals' empty p shells aren't projected on, so their neighbours' counts and shares take in part of that weight."]}, "run_times": {"this_property": ["Our DFT code, r²SCAN single point with density of states, 2 runs (6 atoms, 7×7×7 k-mesh, 16×16×16 k-mesh for the density of states): 9 to 13 s each on 16 vCPUs (AMD EPYC).", "Of these, the runs added for the analysis of the shells (methods run: r²SCAN) used 3.5 vCPU-minutes.", "Of these, the runs added for the analysis of the band edges (methods run: r²SCAN) used 2.4 vCPU-minutes.", "A calculation may also rest on runs that weren't added for it."]}}